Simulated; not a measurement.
{"material": "amorphous SiO₂/largely crystalline HfO₂ with an oxide layer of Al, at 10.9×10¹⁴ cations/cm²", "family": "thinner and thicker dipole layers between amorphous silica and largely crystalline hafnia", "design": {"dopant": "Al", "codopant": null, "share": 50, "cations": 12}, "added_cations_1e14_per_cm2": {"Al": 10.88}, "method": "Learned potentials made this structure. NEP89 quenched the two films, and PET-MAD relaxed them, and then, with every mass set to 25 u, melted the middle of the stack at 5000 K, held it at 3200 K for 4.5 ps, cooled it to 1400 K in 9 ps and then to 100 K, and relaxed it. r²SCAN at 500 eV (PAW, Γ point, dipole correction) then relaxed it for up to 12 steps, towards 0.12 eV/Å. Atoms tagged 0 stayed where the potentials put them, and those tagged 2 moved as one body. The undoped stacks' and crystalline oxides' values were calculated beforehand in the DFT code, with the same PAW files. A threshold shift is the vacuum step of a blank, which is the same stack with a layer of HfO₂, less this stack's. The blank's layer has as many cations as this one. What HSE06 adds to the blank is taken from a blank with eight. No cell was tested for whether bonds still join the silica to the hafnia.", "check_against_measurements": "At this dose the method failed its check. With La, Al and Y, mean shifts from the blank were 0.37 V off, where predicting no shift gives 0.29, though the three came out in the measured order. From the stack with no layer, which wasn't the check's zero, they were 0.20 V off. The measured values were interpolated or scaled from other doses, and the other elements and quantities are unchecked at this one. Measured with Al alone, in other stacks: +40 mV for each 10¹⁴/cm² (Suarez-Segovia et al., IEEE Electron Device Letters), and +0.12 V for 0.56 nm of its oxide (Zheng et al., IEEE Transactions on Electron Devices, 2022).", "limits": "There is no silicon channel, gate metal or fixed charge, and the layer was put at the interface by hand. The potentials have no explicit long-range electrostatics. PET-MAD's energies favour large dipoles more than r²SCAN's do, so it probably exaggerates differences between layers. The slab's free faces can set its gap. The melt's height is fixed by an assumed volume for each oxide, which the added thickness mostly repeats.", "note": "This is one small glass. Its step scatters from glass to glass by 0.6 to 1.2 V, depending on the layer, so only the mean of many is a prediction. A state's shares are as the DFT code divides it among the atoms, and another division would give other shares.", "zero_of_the_shifts": "The blank only adds HfO₂ to HfO₂, which should shift nothing, yet its vacuum step lies 0.41 ± 0.05 V from that of the stack with no layer, for an unknown cause. So the zero of these shifts is unsure by about that much, and those from the blank were mostly more negative than the measured ones.", "threshold_shift_of_all_cells_V": {"mean": 0.295, "standard_error": 0.088, "cells": 125, "mean_from_the_stack_with_no_layer": 0.718}, "r2SCAN": {"vacuum_step_hafnia_less_silica_eV": -1.072, "slab_gap_eV": 4.423, "highest_filled_state_shares": {"Si": 0.0, "O": 0.95, "Hf": 0.04, "Al": 0.01}, "lowest_empty_state_shares": {"Si": 0.0, "O": 0.41, "Hf": 0.59, "Al": 0.0}, "threshold_shift_V": -0.552, "largest_force_left_eV_per_angstrom": 0.1, "dopants": {"Al": {"effective_coordination_number": 4.33, "oxygen_bond_angstrom": 1.81, "share_of_its_oxygens_on_Si": 0.32, "share_of_its_oxygens_on_Hf": 0.63}}, "Si_O_Si_bridges": 40, "oxygens_on_one_Si": 16, "O_O_bonds": 0}, "structure_from_the_learned_potentials": {"cell_angstrom": [10.5, 10.5, 29.0], "elements": "Si Si O O O O Si Si O Si Si Si O O Si O O O O O Si Si Si O Si Si O O Si Si O Si O O O O O Si Si O O O O O O O O O O O Si O Si O O O Si O O O Si O O O O O O O O Si Si O O O O O Hf Hf Hf O O O Hf O O O O O Hf O Hf O Hf O O O O Hf O O Hf O Hf Hf Hf O O Hf Hf O Hf O O O O O Hf O O O O O Hf Hf Hf O Hf O Hf O O O O O O Hf O O O O O Hf O Hf O O Al O O O O Al O O O Al Al O Al O O O O Al Al Al O O O Al Al O Al Al", "tags": "111011101000100000101010100111110001000011100110010010100101111001100101112111111212122221212121122212221112112222121112212121122211112222221121111111111111111111111111111111", "positions_angstrom": [[1.977, 0.48, 12.254], [8.056, 1.111, 8.956], [1.844, 5.642, 9.301], [2.651, 1.291, 6.999], [0.259, 0.883, 12.053], [9.054, 9.162, 11.885], [4.886, 7.992, 11.854], [8.625, 1.405, 5.889], [10.316, 5.212, 12.971], [2.862, 2.906, 6.929], [1.826, 6.92, 8.282], [10.411, 3.842, 5.84], [5.296, 6.414, 12.042], [6.499, 3.457, 7.163], [7.624, 4.631, 7.207], [4.256, 3.054, 6.008], [7.015, 5.874, 6.383], [8.949, 10.359, 5.467], [7.923, 6.774, 12.037], [7.37, 8.236, 5.341], [9.535, 10.374, 12.848], [3.783, 0.12, 7.036], [2.243, 4.104, 9.666], [3.461, 9.398, 6.005], [7.76, 8.287, 11.487], [7.291, 8.768, 8.547], [8.755, 1.414, 7.533], [6.466, 1.821, 15.036], [8.06, 1.622, 14.574], [7.73, 3.872, 10.03], [8.146, 0.577, 13.292], [6.709, 5.704, 12.203], [2.096, 7.242, 5.136], [6.136, 8.044, 7.657], [7.091, 1.838, 5.403], [2.404, 4.098, 13.826], [9.135, 4.276, 6.752], [0.604, 6.722, 5.623], [6.324, 7.329, 6.194], [3.176, 3.6, 8.388], [2.607, 1.961, 12.318], [10.346, 9.997, 14.15], [7.238, 2.427, 9.504], [7.843, 4.937, 8.77], [9.776, 2.42, 5.258], [7.65, 8.038, 9.903], [1.777, 8.289, 9.18], [1.421, 3.504, 6.423], [3.222, 7.095, 7.459], [9.036, 3.535, 11.083], [3.409, 7.758, 5.981], [8.639, 8.682, 7.588], [9.935, 4.618, 16.571], [4.869, 7.239, 5.472], [6.301, 8.831, 11.98], [10.0, 7.893, 5.358], [8.78, 8.806, 5.94], [2.382, 10.251, 10.85], [7.026, 10.352, 8.795], [6.741, 4.535, 11.102], [3.256, 3.439, 12.501], [4.777, 3.412, 12.999], [1.032, 3.054, 9.933], [5.224, 0.85, 6.812], [3.758, 9.966, 8.497], [8.779, 2.881, 13.906], [3.066, 4.209, 11.092], [0.204, 5.249, 5.003], [0.657, 6.54, 7.241], [3.011, 9.221, 9.738], [5.748, 2.313, 6.291], [9.278, 0.944, 9.972], [0.844, 2.468, 20.105], [8.714, 2.7, 19.896], [7.82, 2.496, 23.992], [0.548, 0.548, 18.235], [5.073, 4.25, 19.838], [1.916, 2.326, 18.239], [4.897, 7.817, 19.817], [2.08, 6.276, 17.169], [0.845, 9.606, 20.358], [2.571, 6.0, 23.985], [2.047, 9.439, 18.766], [10.262, 2.498, 23.935], [0.622, 7.77, 18.491], [7.822, 5.994, 23.987], [2.564, 9.499, 23.989], [10.216, 7.751, 21.978], [8.967, 7.748, 23.564], [6.43, 3.932, 18.484], [6.38, 9.495, 22.464], [4.504, 9.469, 15.594], [8.968, 0.745, 23.567], [1.007, 5.752, 20.276], [7.493, 4.242, 22.175], [5.469, 4.531, 15.64], [8.113, 0.78, 18.602], [3.714, 0.747, 23.565], [4.966, 0.746, 21.98], [7.495, 0.743, 22.179], [0.067, 0.068, 16.045], [4.967, 7.745, 21.978], [3.714, 7.748, 23.562], [3.717, 4.248, 23.566], [9.784, 0.809, 19.868], [6.136, 9.464, 20.072], [0.02, 3.927, 17.948], [1.131, 6.0, 22.459], [9.666, 7.764, 19.896], [2.847, 3.712, 16.974], [6.38, 5.994, 22.464], [7.494, 7.747, 22.177], [4.966, 4.246, 21.982], [10.218, 0.747, 21.979], [5.128, 7.131, 17.881], [10.263, 6.0, 23.932], [3.974, 5.567, 16.924], [8.394, 4.356, 16.168], [6.094, 2.374, 20.428], [2.244, 7.751, 22.17], [2.246, 0.75, 22.173], [1.798, 9.082, 16.51], [6.38, 2.493, 22.465], [4.935, 0.68, 16.493], [1.128, 9.5, 22.459], [3.624, 9.77, 20.018], [4.608, 0.96, 19.806], [10.258, 9.5, 23.934], [1.131, 2.499, 22.461], [2.569, 2.499, 23.99], [9.865, 6.267, 16.695], [3.516, 2.624, 19.614], [8.783, 9.552, 20.187], [6.32, 9.534, 17.217], [5.005, 9.495, 23.932], [8.968, 4.244, 23.562], [5.011, 2.495, 23.938], [5.013, 5.999, 23.938], [7.816, 9.496, 23.997], [2.245, 4.249, 22.175], [3.574, 5.249, 18.968], [9.926, 4.296, 19.92], [10.217, 4.245, 21.976], [2.906, 8.524, 14.674], [2.949, 7.685, 19.378], [4.175, 8.312, 10.431], [10.264, 2.162, 10.687], [8.153, 8.005, 18.413], [7.291, 4.996, 13.584], [9.782, 8.688, 16.352], [5.847, 6.078, 20.388], [2.026, 6.287, 18.96], [3.267, 0.665, 17.9], [8.887, 5.927, 19.939], [0.601, 4.292, 15.474], [8.957, 4.216, 12.875], [1.042, 5.39, 14.128], [1.406, 7.026, 14.754], [7.413, 9.63, 18.76], [3.847, 8.222, 13.004], [8.88, 1.08, 15.846], [7.095, 7.007, 15.887], [2.282, 10.182, 13.584], [0.789, 7.496, 16.573], [5.221, 3.064, 14.638], [2.242, 3.038, 15.428], [5.731, 1.404, 18.164], [3.904, 2.091, 15.306], [1.31, 1.736, 16.141], [5.538, 8.084, 16.395], [7.081, 5.252, 15.42], [4.205, 7.037, 15.551], [7.182, 2.34, 18.924], [8.551, 7.537, 16.79]]}, "structure_after_r2SCAN": {"cell_angstrom": [10.5, 10.5, 29.0], "elements": "Si Si O O O O Si Si O Si Si Si O O Si O O O O O Si Si Si O Si Si O O Si Si O Si O O O O O Si Si O O O O O O O O O O O Si O Si O O O Si O O O Si O O O O O O O O Si Si O O O O O Hf Hf Hf O O O Hf O O O O O Hf O Hf O Hf O O O O Hf O O Hf O Hf Hf Hf O O Hf Hf O Hf O O O O O Hf O O O O O Hf Hf Hf O Hf O Hf O O O O O O Hf O O O O O Hf O Hf O O Al O O O O Al O O O Al Al O Al O O O O Al Al Al O O O Al Al O Al Al", "tags": "111011101000100000101010100111110001000011100110010010100101111001100101112111111212122221212121122212221112112222121112212121122211112222221121111111111111111111111111111111", "positions_angstrom": [[2.009, 0.495, 12.196], [8.045, 1.114, 8.95], [1.83, 5.65, 9.29], [2.651, 1.291, 6.999], [0.295, 0.874, 11.956], [9.038, 9.134, 11.773], [4.86, 7.947, 11.78], [8.625, 1.405, 5.889], [10.345, 5.218, 12.825], [2.862, 2.906, 6.929], [1.826, 6.92, 8.282], [10.411, 3.842, 5.84], [5.271, 6.386, 12.068], [6.499, 3.457, 7.163], [7.624, 4.631, 7.207], [4.256, 3.054, 6.008], [7.015, 5.874, 6.383], [8.949, 10.359, 5.467], [7.892, 6.75, 12.025], [7.37, 8.236, 5.341], [9.549, 10.36, 12.7], [3.783, 0.12, 7.036], [2.234, 4.118, 9.64], [3.461, 9.398, 6.005], [7.728, 8.254, 11.458], [7.291, 8.768, 8.547], [8.755, 1.414, 7.533], [6.512, 1.838, 14.862], [8.098, 1.618, 14.424], [7.711, 3.863, 10.007], [8.171, 0.595, 13.123], [6.684, 5.67, 12.178], [2.096, 7.242, 5.136], [6.136, 8.044, 7.657], [7.091, 1.838, 5.403], [2.443, 4.107, 13.719], [9.135, 4.276, 6.752], [0.604, 6.722, 5.623], [6.324, 7.329, 6.194], [3.176, 3.6, 8.388], [2.623, 1.983, 12.198], [10.36, 9.941, 13.983], [7.211, 2.421, 9.481], [7.843, 4.937, 8.77], [9.776, 2.42, 5.258], [7.595, 7.987, 9.881], [1.77, 8.29, 9.17], [1.421, 3.504, 6.423], [3.222, 7.095, 7.459], [9.022, 3.535, 11.03], [3.409, 7.758, 5.981], [8.639, 8.682, 7.588], [9.931, 4.617, 16.404], [4.869, 7.239, 5.472], [6.267, 8.794, 11.964], [10.0, 7.893, 5.358], [8.78, 8.806, 5.94], [2.446, 10.213, 10.838], [7.026, 10.352, 8.795], [6.701, 4.533, 11.048], [3.295, 3.444, 12.407], [4.82, 3.398, 12.872], [1.021, 3.074, 9.895], [5.224, 0.85, 6.812], [3.758, 9.966, 8.497], [8.898, 2.855, 13.802], [3.088, 4.244, 11.028], [0.204, 5.249, 5.003], [0.657, 6.54, 7.241], [3.037, 9.182, 9.716], [5.748, 2.313, 6.291], [9.269, 0.955, 9.96], [0.758, 2.478, 19.934], [8.632, 2.736, 19.686], [7.712, 2.515, 23.8], [0.505, 0.558, 18.056], [4.995, 4.261, 19.658], [1.862, 2.34, 18.078], [4.83, 7.834, 19.634], [2.047, 6.279, 16.986], [0.753, 9.601, 20.165], [2.462, 6.02, 23.793], [1.987, 9.435, 18.6], [10.154, 2.518, 23.742], [0.579, 7.77, 18.299], [7.714, 6.014, 23.795], [2.456, 9.519, 23.797], [10.108, 7.77, 21.786], [8.859, 7.767, 23.372], [6.321, 3.955, 18.278], [6.272, 9.515, 22.272], [4.531, 9.44, 15.374], [8.86, 0.764, 23.374], [0.918, 5.79, 20.086], [7.385, 4.261, 21.983], [5.45, 4.517, 15.504], [8.046, 0.796, 18.423], [3.606, 0.766, 23.373], [4.858, 0.765, 21.788], [7.387, 0.762, 21.986], [0.088, 0.056, 15.868], [4.859, 7.764, 21.786], [3.606, 7.768, 23.37], [3.608, 4.267, 23.374], [9.704, 0.827, 19.674], [6.064, 9.489, 19.886], [0.029, 3.949, 17.785], [1.022, 6.02, 22.266], [9.612, 7.78, 19.705], [2.828, 3.702, 16.81], [6.272, 6.014, 22.271], [7.386, 7.766, 21.984], [4.858, 4.265, 21.789], [10.11, 0.766, 21.787], [5.07, 7.122, 17.704], [10.155, 6.019, 23.74], [3.937, 5.561, 16.755], [8.383, 4.312, 16.063], [6.023, 2.387, 20.228], [2.136, 7.77, 21.978], [2.137, 0.769, 21.981], [1.791, 9.074, 16.359], [6.271, 2.512, 22.273], [4.876, 0.645, 16.337], [1.02, 9.519, 22.267], [3.55, 9.771, 19.851], [4.554, 0.952, 19.615], [10.15, 9.519, 23.742], [1.023, 2.518, 22.269], [2.461, 2.519, 23.798], [9.838, 6.263, 16.504], [3.442, 2.606, 19.433], [8.708, 9.564, 19.999], [6.252, 9.527, 17.074], [4.897, 9.515, 23.74], [8.859, 4.263, 23.37], [4.903, 2.515, 23.746], [4.905, 6.019, 23.746], [7.708, 9.515, 23.805], [2.137, 4.268, 21.983], [3.49, 5.244, 18.795], [9.842, 4.322, 19.735], [10.109, 4.264, 21.784], [2.89, 8.514, 14.54], [2.891, 7.68, 19.206], [4.224, 8.237, 10.316], [10.265, 2.176, 10.648], [8.128, 8.029, 18.21], [7.314, 4.928, 13.521], [9.776, 8.679, 16.162], [5.759, 6.089, 20.202], [1.961, 6.293, 18.772], [3.231, 0.637, 17.713], [8.806, 5.95, 19.738], [0.593, 4.293, 15.31], [8.991, 4.217, 12.806], [1.063, 5.394, 13.985], [1.388, 7.031, 14.599], [7.365, 9.637, 18.588], [3.711, 8.216, 12.811], [8.883, 1.02, 15.689], [7.075, 6.991, 15.731], [2.311, 10.264, 13.564], [0.762, 7.49, 16.393], [5.252, 3.046, 14.509], [2.26, 3.017, 15.27], [5.682, 1.423, 17.966], [3.916, 2.084, 15.144], [1.302, 1.735, 15.956], [5.518, 8.068, 16.225], [7.067, 5.219, 15.343], [4.187, 7.015, 15.367], [7.106, 2.364, 18.718], [8.539, 7.545, 16.6]]}, "run_times": ["melt and quench of 2 cells with the learned potential PET-MAD, 64 runs (174 atoms): 3,056 to 6,190 s each on 4 vCPUs (AMD EPYC).", "r²SCAN relaxation, 128 runs (174 atoms): 103 to 1,002 s each on 16 vCPUs (AMD EPYC, Intel Xeon).", "HSE06 single point, 4 runs (174 atoms): 357 to 930 s each on 16 vCPUs (AMD EPYC, Intel Xeon)."]}